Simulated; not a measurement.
{"formula": "Mo6Cr7", "space_group": "R-3m", "property": "magnetic ground state among collinear orders", "method": {"name": "r²SCAN", "program": "dft", "known_error": "On metals of V to Ni other than oxides and halides in our tests, it told rightly whether a magnet has a net moment or is an antiferromagnet in 82 of 96, made strong magnets' net moments 14% too large on average, and gave moments to 13 of 22 that have no magnetic order. Its competing phases and elements may have used any of our builds. Put on one zero, their energies agreed within 0.13 meV per atom in nine of ten, but about one magnetic run in fifty ended in another state."}, "notes": ["r²SCAN puts the magnetic metals Cr, Fe and Co too low in energy beside many of their compounds, so one that has been made can seem unstable, most of all where that element is among its competing phases."], "structure": {"cell": {"a": 4.804, "c": 26.286}, "sites": [["Mo", "6c", 0, 0, 0.1682], ["Mo", "6c", 0, 0, 0.3513], ["Mo", "6c", 0, 0, 0.453], ["Cr", "3a", 0, 0, 0], ["Cr", "18h", 0.1656, 0.8344, 0.7416]], "relaxed_in": "r²SCAN", "starting_structure": "a calculated one from the Open Quantum Materials Database"}, "values": {"magnetic_order": "none", "kind_of_order_is_decided_in_this_method": true, "net_moment_μB_per_formula_unit": 0.0}, "ground_state": {"method": "r²SCAN", "program": "dft", "energy_above_hull_meV_per_atom": 265}, "notes_on_the_results": {"notes": ["No lower state came from starting with parallel or opposed spins. The first, coarse run had moments, which died in the relaxation."]}}